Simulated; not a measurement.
{"formula": "C28H28Br2Cd2N4O10", "space_group": "P-1", "property": "orbital make-up of the electronic states", "method": {"name": "r²SCAN+rVV10, with Löwdin's projections of the states", "program": "our DFT code", "known_error": "In our tests on 61 crystals, our DFT code and VASP agreed within 0.05 eV on a centre and 1 point on a share nine times in ten, but another choice of orbitals often changes a share by 10 to 60% of itself, and typically moves a centre by 0.1 eV, or by 0.3 for an early metal's d and 0.7 for a metal's p."}, "notes": ["Our DFT code projects the states on free atoms' orbitals, made orthogonal by Löwdin's method, and our own script averages over energy, so counts and shares are approximate.", "A shell's centre is the mean energy of the middle 80% of its filled states, over all its element's atoms, and its marks are the means around their 10% and 90% points. Its count includes its share of the bonds, so a formally empty shell has one too.", "In our tests against measurement (in arXiv:1505.05245 and arXiv:2007.11150), r²SCAN put the d states of Zn and Cd 1.6 to 3.2 eV too high.", "Energies are from the valence-band top, and states are counted down to −12 eV, or −17 for Cd 4d. A shell may have gaps between its marks, so its centre is a mean and needn't be a level. Weight in a distant band can pull a mark far out, and the centre too.", "The shares of the highest filled and the lowest empty state are means over any states that are degenerate with them. Those within 0.3 eV can differ, since a flatter band nearby can outweigh that state.", "The rest of the states lies in shells that aren't named, such as most elements' outer s, or in no orbital, as between the atoms. Most metals' empty p shells aren't projected on, so their neighbours' counts and shares take in part of that weight.", "These states are calculated without spin–orbit coupling, which would split Br 4p.", "The remaining notes are on the crystal's structure and ground state.", "The gap in r²SCAN+rVV10 is typically 20 to 30% too narrow, by our tests."], "caution": "Some of these results are doubtful; see the notes after them.", "values": {"filled_shells": {"N 2p": {"electrons_per_atom": 3.5, "centre_eV": -4.8, "lower_mark_eV": -10.1, "upper_mark_eV": -1.3}, "H 1s": {"electrons_per_atom": 0.6, "centre_eV": -5.63, "lower_mark_eV": -9.4, "upper_mark_eV": -3.1}, "Cd 4d": {"electrons_per_atom": 10.0, "centre_eV": -6.47, "lower_mark_eV": -7.3, "upper_mark_eV": -4.8}, "C 2p": {"electrons_per_atom": 2.7, "centre_eV": -5.05, "lower_mark_eV": -9.4, "upper_mark_eV": -1.2}, "O 2p": {"electrons_per_atom": 4.8, "centre_eV": -3.47, "lower_mark_eV": -7.5, "upper_mark_eV": -0.9}, "Br 4p": {"electrons_per_atom": 5.1, "centre_eV": -2.6, "lower_mark_eV": -5.6, "upper_mark_eV": -1.0}}, "shares_within_0.3_eV_of_the_valence_band_top_percent": {"C 2p": 86, "N 2p": 7, "H 1s": 4, "O 2p": 1, "Br 4p": 1, "the rest": 1}, "shares_within_0.3_eV_of_the_conduction_band_bottom_percent": {"C 2p": 79, "O 2p": 15, "H 1s": 1, "the rest": 5}, "shares_of_the_highest_filled_state_percent": {"C 2p": 87, "N 2p": 8, "H 1s": 3, "O 2p": 1, "the rest": 1}, "shares_of_the_lowest_empty_state_percent": {"C 2p": 77, "O 2p": 17, "the rest": 6}}, "structure": {"cell": {"a": 8.27, "b": 10.043, "c": 11.016, "alpha": 72.86, "beta": 75.38, "gamma": 65.91}, "sites": [["N", "2i", 0.028, 0.4171, 0.2486], ["N", "2i", 0.1865, 0.461, 0.059], ["H", "2i", 0.0573, 0.2912, 0.759], ["H", "2i", 0.0428, 0.2008, 0.2438], ["H", "2i", 0.0797, 0.7414, 0.092], ["H", "2i", 0.1742, 0.6534, 0.2354], ["H", "2i", 0.1617, 0.0698, 0.5445], ["H", "2i", 0.244, 0.2559, 0.0043], ["H", "2i", 0.2183, 0.6522, 0.9349], ["H", "2i", 0.2575, 0.5059, 0.8618], ["H", "2i", 0.5018, 0.3934, 0.641], ["H", "2i", 0.4483, 0.5566, 0.6387], ["H", "2i", 0.4588, 0.4763, 0.147], ["H", "2i", 0.4632, 0.6441, 0.0413], ["H", "2i", 0.4648, 0.756, 0.7321], ["H", "2i", 0.4938, 0.8381, 0.2482], ["Cd", "2i", 0.1474, 0.5723, 0.5562], ["C", "2i", 0.0718, 0.6626, 0.1837], ["C", "2i", 0.0807, 0.2959, 0.1941], ["C", "2i", 0.0941, 0.5157, 0.165], ["C", "2i", 0.1792, 0.3218, 0.0765], ["C", "2i", 0.2675, 0.3088, 0.4639], ["C", "2i", 0.2472, 0.8192, 0.462], ["C", "2i", 0.2655, 0.0614, 0.4615], ["C", "2i", 0.2797, 0.5315, 0.944], ["C", "2i", 0.3239, 0.9396, 0.4048], ["C", "2i", 0.3392, 0.172, 0.4108], ["C", "2i", 0.4534, 0.93, 0.295], ["C", "2i", 0.4753, 0.1595, 0.3051], ["C", "2i", 0.4723, 0.96, 0.7522], ["C", "2i", 0.4791, 0.4776, 0.9473], ["O", "2i", 0.1174, 0.3385, 0.5374], ["O", "2i", 0.1558, 0.8147, 0.5713], ["O", "2i", 0.2809, 0.7226, 0.3963], ["O", "2i", 0.3547, 0.3942, 0.4334], ["O", "2i", 0.396, 0.4795, 0.6626], ["Br", "2i", 0.2987, 0.9695, 0.9041]], "relaxed_in": "r²SCAN+rVV10", "starting_structure": "a measured one from the Crystallography Open Database"}, "ground_state": {"method": "r²SCAN+rVV10", "program": "our DFT code", "energy_above_hull_meV_per_atom": 191, "magnetic_order": "none"}, "notes_on_the_results": {"notes": ["What a shell has below the lowest energy that is counted, as in the 2s bands of N, O and F, is left out, so its count can be short. That limit may run through a band here, so the marks and centres of N 2p may depend on it.", "The remaining notes are on the crystal's structure and ground state.", "Its volume ends 6% smaller than in the measured structure from which it began. The calculation leaves out thermal and zero-point expansion."]}, "run_times": {"this_property": ["Our DFT code, r²SCAN+rVV10 single point with density of states (74 atoms, 36 k-points, 336-point k-mesh for the density of states): 5.7 min on 16 vCPUs (AMD EPYC)."]}}